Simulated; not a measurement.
{"formula": "Tl2SbSe3", "space_group": "C2/m", "property": "electric field gradients and quadrupole couplings", "method": {"name": "r²SCAN+rVV10", "program": "dft", "known_error": "In our tests on 74 crystals, 83 quadrupole couplings of various elements lay typically 10% from the measured ones, and within 25% four times in five, though small ones can be far off."}, "notes": ["The gradients are for atoms at rest. Vzz is the tensor's principal value of largest size. A coupling is the size of eQVzz/h, for the isotope's tabulated quadrupole moment Q (Stone, IAEA, INDC(NDS)-0833, 2021). A site's number counts its element's sites in the structure's order.", "Spin–orbit coupling is left out, which can move the gradients at and beside Tl and Sb. In our tests it moved some heavy elements' by next to nothing, and Bi's in Bi₂Se₃ by over half.", "We haven't compared a gradient at Tl1, Tl2 and Tl3 with measurement, so the known error doesn't cover it."], "caution": "The crystal's structure or ground state is in some doubt; see the notes after the results.", "values": {"sites": {"Tl1": {"Vzz_1e21_V_per_m2": -7.81, "asymmetry": 0.17}, "Tl2": {"Vzz_1e21_V_per_m2": 1.94, "asymmetry": 0.47}, "Tl3": {"Vzz_1e21_V_per_m2": -7.47, "asymmetry": 0.11}, "Sb": {"Vzz_1e21_V_per_m2": 0.8, "asymmetry": 0.1, "Vzz_axis": "at 46° to its shortest bond (to Se)", "isotope": "121Sb", "quadrupole_coupling_size_MHz": 10.5, "highest_NQR_line_MHz": 3.15}, "Se1": {"Vzz_1e21_V_per_m2": -1.43, "asymmetry": 0.4}, "Se2": {"Vzz_1e21_V_per_m2": -0.65, "asymmetry": 0.75}}}, "structure": {"cell": {"a": 7.172, "b": 12.399, "c": 7.905, "beta": 107.68}, "sites": [["Tl", "2a", 0, 0, 0], ["Tl", "2d", 0, 0.5, 0.5], ["Tl", "4g", 0, 0.333, 0], ["Sb", "4h", 0, 0.1669, 0.5], ["Se", "4i", 0.2386, 0, 0.7166], ["Se", "8j", 0.2389, 0.3335, 0.7154]], "relaxed_in": "r²SCAN+rVV10", "starting_structure": "a calculated one from the Alexandria database"}, "ground_state": {"method": "r²SCAN+rVV10", "program": "dft", "energy_above_hull_meV_per_atom": 21, "magnetic_order": "none"}, "notes_on_the_results": {"notes": ["By Löwdin's projections, Sb's p orbital along the axis of Vzz holds 0.80 electrons, and the two across it 0.81 each on average. These counts move charge from anions to cations, so they compare only between sites with like neighbours, and to about 0.03 electron. In our tests an imbalance of under 0.2 electron followed the gradient poorly.", "The remaining notes are on the crystal's structure and ground state.", "The ground state's bands, in r²SCAN+rVV10, touch or overlap only slightly, and that functional can close a real gap."]}, "run_times": {"this_property": ["r²SCAN+rVV10 single point with electric field gradients (12 atoms, 135 k-points): 20 s on 16 vCPUs (Intel Xeon).", "r²SCAN+rVV10 single point (12 atoms, 135 k-points): 15 s on 16 vCPUs (Intel Xeon).", "Together these used 9.3 vCPU-minutes."]}}